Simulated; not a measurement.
{"formula": "C12H13Br2N3Pd", "space_group": "P-1", "property": "spin–orbit splittings at the band edges", "method": {"name": "r²SCAN with spin–orbit coupling", "program": "dft", "known_error": "In our tests on 11 semiconductors with no atom heavier than tellurium, r²SCAN's split-off energies were typically 5% under the measured ones (in Carrier and Wei, arXiv:cond-mat/0403409), while its gaps are usually too narrow, and its spin splittings have had only one test against measurement (Sakano et al., arXiv:1205.3005)."}, "notes": ["The bands, and so the gap, were made self-consistent with spin–orbit coupling, with no atom moved.", "The crystal has an inversion, which with time reversal keeps every level twofold, so no band's spins are split.", "Coordinates of k are in the reciprocal axes of the conventional cell.", "The remaining notes are on the crystal's structure and ground state.", "In a crystal of molecules, the gap in r²SCAN+rVV10 was typically 35 to 45% narrower than by G₀W₀ in our tests."], "structure": {"cell": {"a": 7.676, "b": 9.176, "c": 9.872, "alpha": 81.61, "beta": 78.13, "gamma": 86.04}, "sites": [["N", "2i", 0.0815, 0.2932, 0.2052], ["N", "2i", 0.2551, 0.2517, 0.0141], ["N", "2i", 0.3842, 0.4316, 0.8471], ["H", "2i", 0.0128, 0.0685, 0.2835], ["H", "2i", 0.0543, 0.6406, 0.4558], ["H", "2i", 0.0392, 0.5223, 0.7116], ["H", "2i", 0.1631, 0.6832, 0.6665], ["H", "2i", 0.2353, 0.0135, 0.038], ["H", "2i", 0.2268, 0.2404, 0.573], ["H", "2i", 0.2191, 0.8876, 0.4222], ["H", "2i", 0.2887, 0.2232, 0.3836], ["H", "2i", 0.3548, 0.5781, 0.4676], ["H", "2i", 0.3798, 0.8499, 0.5284], ["H", "2i", 0.4238, 0.0652, 0.838], ["H", "2i", 0.4129, 0.9917, 0.383], ["H", "2i", 0.5001, 0.4062, 0.3042], ["Pd", "2i", 0.2515, 0.5608, 0.9925], ["C", "2i", 0.0295, 0.6414, 0.6796], ["C", "2i", 0.0372, 0.3251, 0.4538], ["C", "2i", 0.0893, 0.1421, 0.2014], ["C", "2i", 0.1824, 0.363, 0.0893], ["C", "2i", 0.1926, 0.2593, 0.4705], ["C", "2i", 0.1985, 0.1152, 0.0813], ["C", "2i", 0.3643, 0.2862, 0.8846], ["C", "2i", 0.3625, 0.8821, 0.4206], ["C", "2i", 0.4437, 0.1812, 0.8019], ["C", "2i", 0.434, 0.6216, 0.3678], ["C", "2i", 0.4526, 0.773, 0.3282], ["C", "2i", 0.4852, 0.4761, 0.7217], ["Br", "2i", 0.0881, 0.7112, 0.1651], ["Br", "2i", 0.3616, 0.7938, 0.8438]], "relaxed_in": "r²SCAN+rVV10", "starting_structure": "a measured one from the Crystallography Open Database"}, "values": {"r²SCAN_gap_without_the_coupling_eV": 2.67, "r²SCAN_gap_with_the_coupling_eV": 2.62, "valence_top_at": "Γ", "conduction_bottom_at": "zone-boundary point k = (0.5, 0.5, 0.5)", "valence_spin_splitting_meV": 0, "valence_spin_splitting_coefficient_α_eV_Å": 0, "conduction_spin_splitting_meV": 0, "conduction_spin_splitting_coefficient_α_eV_Å": 0}, "ground_state": {"method": "r²SCAN+rVV10", "program": "dft", "energy_above_hull_meV_per_atom": 235, "magnetic_order": "none"}, "notes_on_the_results": {"notes": ["Without the coupling, neither edge is a threefold level that lies clear of the other bands, so no split-off energy is given."]}, "run_times": {"this_property": ["r²SCAN single point, 2 runs (62 atoms): 10 s (18 k-points) and 23 s (60 k-points) on 16 vCPUs.", "r²SCAN single point with band energies, 2 runs (62 atoms, 18 k-points): 16 s (bands at 30 k-points) and 28 s (bands at 81 k-points) on 16 vCPUs (AMD EPYC).", "r²SCAN+SOC single point with band energies (62 atoms, 18 k-points, with a search for the band edges over many further k-points): 27 s on 16 vCPUs (AMD EPYC).", "Together these used 28 vCPU-minutes."]}}